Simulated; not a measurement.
{"fragment": "SiF2I2", "formula": "SiF2I2", "face": "tetragonal WSi₂(112)", "about": "Part of a network of reactions for the thermal atomic layer deposition of WSi2 on itself. The slab was cut from the crystal at rev-vdW-DF2's lattice (a = 3.226, c = 7.858 Å), and is 8.4 Å thick, with its lowest 57% of atoms held and Si outermost. In rev-vdW-DF2 it had the lowest surface energy of 19 endings of 9 low-index faces that aren't polar, each in its smallest cell, at chemical potentials midway between those of the film's equilibria with its two neighbouring solids. In rev-vdW-DF2's tests of this slab with Cl, CO and an adatom, a finer k-mesh than the energies' moved an energy of adsorption by up to 0.005 eV (0.3%), a wider cell (where the site was the same) by 0.04 eV (2.4%), and more held layers by 0.09 eV (5.5%), where the percentages are of those energies' mean size. Its outer atoms shift off their symmetric places, in patterns that lie within 0.02 eV a cell of one another. The film is taken to be this form of the crystal, though it may grow in another, or be amorphous.", "method": "Plane-wave PAW DFT. rev-vdW-DF2 made the structures and vibrations, from starts that learned potentials proposed, and r²SCAN+rVV10, optB88-vdW and RPBE are single points on those structures. optB88-vdW is close kin to rev-vdW-DF2, so their agreement shows little, and RPBE has no dispersion, so it binds large fragments too weakly. A star marks what is adsorbed. Each fragment is alone in its cell on a clean face, where a film that grows is crowded and rough. Energies are electronic, with no zero-point energy unless they say so. The slab is W24Si60, with its lowest 48 atoms held, in a cell of 1.24 nm² by 27.5 Å, with a dipole correction. Its k-mesh is 2×2 shifted for structures and 3×3 for energies, which are extrapolated from a Gaussian smearing of 0.2 eV. Each energy had a search for lower electronic states. rev-vdW-DF2's also tested for a magnet, and the other methods have spin only where it found one. Free molecules and solids were relaxed in rev-vdW-DF2 too, in cells and meshes of their own, and each method has one cutoff for them and the slab. Atoms count as bonded within 1.22 times the sum of their covalent radii plus 0.1 Å, and hollows of different stacking aren't told apart. Wavenumbers are with the slab held still, so by the reduced mass the stretch of a bond to one of its atoms is too low, by up to about half where that atom is much the lighter.", "search": "The learned potential PET-MAD relaxed 112 starts, which were made by bringing the free molecule down onto the face, so a form that lies behind a barrier isn't among them. It then tried 96 changes to the lowest. Another learned potential relaxed 144 more starts. DFT relaxed 5 of the proposed structures.", "known_errors": ["Against 9 binding energies of H, O and small molecules on Ru, Rh and Ir, derived from measurements, the mean absolute error was 0.33 eV (29% of the mean size) in rev-vdW-DF2, 0.49 (43%) in r²SCAN+rVV10, 0.33 (29%) in optB88-vdW and 0.29 (25%) in RPBE. In rev-vdW-DF2, all of them were too strong. RPBE's error is mostly that of NH₃ and two alkanes, which it binds too weakly or not at all. In rev-vdW-DF2, 7 differences between them of over 0.2 eV (0.61 on average) were 25% off, and 100% had the right sign. So rev-vdW-DF2 missed our pass mark (0.2 eV and 25%, with differences under 50% off and 85% right in sign). Trends between faces are barely tested. No measured case had a halogen, a precursor or a large ligand, or was on Mo or a compound.", "A random 75 early fragments were searched again, about three times as hard and from another seed. In rev-vdW-DF2 that found a state over 0.1 eV lower (3% of a mean formation energy) in 6 of them, by at most 0.8 eV. The larger ones among them had had about 50 to 65 starts on PET-MAD, where later ones have 112."], "adsorption_energy_eV": {"reaction": "SiF2I2(g) → SiF2I2*", "rev-vdW-DF2": -0.56, "r²SCAN+rVV10": -0.56, "optB88-vdW": -0.66, "RPBE": 0.26, "range": "0.92 eV, 180% of their mean size (0.10 eV without RPBE)", "signs": "differ, but only by RPBE's"}, "formation_energy_eV": {"reaction": "2 HF(g) + SiH4(g) + 2 HI(g) → SiF2I2* + 4 H2(g)", "rev-vdW-DF2": -4.31, "r²SCAN+rVV10": -4.55, "optB88-vdW": -4.56, "RPBE": -3.11, "range": "1.45 eV, 35% of their mean size (0.25 eV without RPBE)", "signs": "agree"}, "desorption": {"about": "Whole, by detailed balance with an ideal gas, assuming that every collision sticks with no barrier, on 15 sites a nm². It may react sooner. The adsorbate's atoms vibrate harmonically on a rigid slab, with imaginary modes and those under 50 cm⁻¹ raised to that, which understates the entropy of what is loosely bound.", "°C": [200, 300, 400], "rev-vdW-DF2_zero_point_change_on_adsorbing_eV": 0.01, "free_energy_of_adsorption_at_10_Pa_eV": {"rev-vdW-DF2": [0.76, 1.02, 1.27], "r²SCAN+rVV10": [0.75, 1.01, 1.27], "optB88-vdW": [0.65, 0.91, 1.17]}, "log10_rate_constant_per_s": {"rev-vdW-DF2": [11.7, 12.6, 13.1], "r²SCAN+rVV10": [11.7, 12.5, 13.1], "optB88-vdW": [10.6, 11.6, 12.3], "range": [1.1, 1.0, 0.8]}, "unbound_at_this_structure_or_too_weakly_bound_for_a_rate_in": ["RPBE"]}, "in_rev-vdW-DF2": {"bonded": "no bond to the slab", "bonds_to_the_slab_Å": "none, and the nearest contact is 3.36 Å", "own_bonds_Å": {"F1–Si2": 1.59, "Si2–F3": 1.6, "Si2–I4": 2.44, "Si2–I5": 2.44}, "bader_charge_e": -0.03, "bader_charges_e": {"F1": -0.84, "Si2": 2.58, "F3": -0.86, "I4": -0.46, "I5": -0.46}, "work_function_eV": {"clean": 4.63, "with_it": 4.76}, "largest_move_of_a_slab_atom_Å": 0.03, "wavenumbers_cm-1": "10 11 16 27 31 33 78 157 185 201 205 348 438 827 908", "poses_and_their_eV_above_it_on_the_structures_mesh": [["no bond to the slab", 0.0], ["no bond to the slab", 0.03]], "structure_Å": "F1 0.00 0.00 5.32; Si2 -0.02 -0.02 3.73; F3 1.05 1.06 3.24; I4 0.73 -2.21 2.96; I5 -2.22 0.66 2.94"}, "run_times": ["a search for a fragment's poses with the learned potential PET-MAD (89 atoms): 785 s on 16 vCPUs (AMD EPYC).", "relaxations with a learned potential, and not DFT (89 atoms): 15 s on one shared H100.", "rev-vdW-DF2 relaxation of a slab, 6 runs (84 to 89 atoms): 26 to 209 s each on 16 vCPUs (AMD EPYC).", "rev-vdW-DF2 single point on a slab, with a search for lower electronic states, 3 runs (84 to 89 atoms): 15 to 332 s each on 16 vCPUs (AMD EPYC, Intel Xeon).", "r²SCAN+rVV10 single point on a slab, with a search for lower electronic states, 2 runs (84 to 89 atoms): 90 to 119 s each on 16 vCPUs (AMD EPYC).", "optB88-vdW single point on a slab, with a search for lower electronic states, 2 runs (84 to 89 atoms): 30 to 53 s each on 16 vCPUs (AMD EPYC).", "RPBE single point on a slab, with a search for lower electronic states, 2 runs (84 to 89 atoms): 31 to 39 s each on 16 vCPUs (AMD EPYC, Intel Xeon).", "rev-vdW-DF2 force constants of an adsorbate by finite differences in the DFT code (89 atoms): 398 s on 16 vCPUs (AMD EPYC)."]}